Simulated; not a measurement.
{"material": "amorphous Si₅₂Mg₃₇Al₁₁ oxide", "nominal_atomic_percent": {"Al": 4.27, "Mg": 14.37, "O": 61.17, "Si": 20.19}, "how_its_cells_were_made": "The learned potential PET-MAD-S 1.6 cooled 6 melts of about 98 atoms (starting temperature 3900 to 4300 K) at 86 to 95 K/ps, with its pressure corrected to DFT's, to 45% of their starting temperature, and then to 300 K in a few ps. VASP, in r²SCAN+rVV10 without spin, then relaxed each glass's atoms and volume at 0 K. Springs kept the hot anions from pairing. So fast a quench leaves more disorder than a real glass has, and the composition may really crystallise or unmix.", "cell": "Number 2 of 6. One cell's values scatter about the glass's.", "atoms_in_the_cell": {"Al": 4, "Mg": 14, "O": 60, "Si": 20}, "structure": {"method": "A learned potential's quench, last relaxed in r²SCAN+rVV10 by our DFT code.", "cubic_cell_side_angstrom": 10.692, "positions_angstrom": {"Al": [[10.35, 9.41, 5.48], [0.63, 3.66, 1.27], [9.93, 6.45, 1.12], [4.88, 2.0, 4.25]], "Mg": [[4.7, 1.26, 10.4], [1.42, 5.11, 3.46], [6.71, 6.96, 0.82], [8.07, 5.9, 9.04], [2.69, 10.33, 3.79], [10.36, 0.3, 2.14], [3.53, 7.18, 4.12], [2.7, 1.59, 7.05], [7.95, 0.36, 7.02], [9.81, 6.17, 5.38], [1.64, 0.56, 10.33], [5.26, 8.73, 5.94], [6.25, 6.16, 5.04], [3.45, 8.81, 1.3]], "O": [[3.33, 10.04, 10.39], [10.33, 0.37, 0.08], [5.55, 7.86, 4.16], [9.32, 1.3, 8.44], [8.96, 6.62, 7.3], [5.62, 3.07, 9.68], [1.26, 0.72, 8.35], [10.53, 8.02, 1.59], [3.35, 8.63, 5.37], [0.88, 8.65, 6.49], [1.93, 3.29, 2.37], [6.31, 1.14, 3.86], [0.22, 5.23, 1.87], [0.39, 4.83, 7.89], [5.18, 4.17, 7.36], [8.89, 8.45, 5.5], [6.11, 5.61, 2.88], [5.92, 0.92, 1.16], [3.81, 4.96, 10.12], [5.23, 7.91, 1.5], [3.72, 7.63, 9.92], [5.0, 3.7, 4.07], [7.8, 10.53, 9.96], [4.26, 1.03, 8.34], [6.97, 9.57, 2.64], [8.02, 9.18, 7.86], [8.34, 0.98, 2.3], [6.62, 1.93, 7.51], [4.9, 3.87, 1.43], [6.58, 7.42, 6.56], [7.64, 7.77, 10.0], [2.19, 0.11, 5.81], [6.41, 5.42, 10.44], [0.55, 4.7, 5.26], [7.89, 3.7, 2.32], [3.5, 1.51, 3.34], [2.22, 8.32, 2.77], [8.31, 6.28, 1.82], [0.43, 6.93, 4.03], [3.38, 5.58, 2.98], [7.71, 4.21, 8.24], [5.61, 9.3, 9.16], [6.05, 10.41, 6.56], [10.21, 2.48, 1.93], [1.61, 0.49, 2.12], [9.9, 0.24, 6.32], [2.99, 1.85, 0.49], [8.43, 2.28, 0.03], [0.68, 3.69, 10.23], [8.13, 5.51, 4.43], [4.3, 5.85, 5.51], [4.43, 1.72, 5.93], [0.09, 9.58, 3.74], [2.65, 3.85, 6.71], [3.27, 9.16, 7.81], [4.33, 9.79, 2.87], [3.33, 6.09, 7.83], [1.55, 6.2, 9.8], [9.77, 5.83, 10.12], [0.52, 2.46, 6.72]], "Si": [[3.99, 9.11, 9.24], [0.99, 4.02, 6.62], [8.64, 2.46, 1.64], [6.38, 3.43, 8.21], [0.62, 8.15, 3.01], [7.24, 9.15, 9.33], [2.35, 9.3, 6.44], [9.03, 0.92, 10.03], [0.4, 5.09, 9.49], [2.58, 1.82, 2.06], [3.11, 6.21, 9.42], [6.73, 0.5, 2.45], [7.72, 5.21, 2.9], [3.91, 4.98, 6.79], [4.71, 4.67, 2.84], [5.23, 4.37, 10.62], [8.11, 7.87, 6.8], [10.67, 1.13, 7.48], [5.29, 1.02, 7.1], [5.57, 8.78, 2.83]]}}, "density": {"method": "The volume that VASP's r²SCAN+rVV10 gave after the learned potential's quench.", "known_error": "It was 4% from the measured density (root mean square) in 45 oxide glasses and dense films.", "g_per_cm3": 2.68}, "thermal_conductivity": {"method": "Calculated by the harmonic theory of Allen and Feldman, in r²SCAN+rVV10 without spin, by our plane-wave PAW DFT code. That relaxed the cell's atoms again at its volume, to 0.003 eV/Å, and found its force constants by perturbation theory, at 500 eV and Γ. They were interpolated to 4×4×4 wavevectors, with the long-ranged forces of the Born charges. A mode's diffusivity sums its couplings to the others by the heat flux, and we gave that sum's delta function a Gaussian's standard deviation of 1.4 meV, which is four spacings of the lower half of the modes. The modes have Bose–Einstein statistics, and the structure is frozen at every temperature. Anharmonicity, the long free paths of sound waves, any electrons' heat and a film's interfaces are left out.", "known_error": "It usually reads low, and it failed its check on films. For about 55 bulk oxide glasses at room temperature, it gave a median 0.8 of the measured value, and 0.65 to 1.1 for eight in ten. About a quarter of those were measured as diffusivities, which we multiplied by our own heat capacities. For 19 oxide and nitride films the median was 0.8 too, but that range was 0.5 to 1.6, and it predicted the changes between one laboratory's films no better than assuming none. In–Zn and In–Ga–Zn oxides read 0.45 to 0.75, and no oxide of Hf or Zr could be checked. Other temperatures are nearly unchecked, and the cold values can be much lower still, as Si₃N₄'s was at 100 K.", "at_300_k_w_per_m_k": 1.05, "along_x_y_and_z_at_300_k_w_per_m_k": [1.1, 1.03, 1.02], "by_temperature_w_per_m_k": {"100 K": 0.492, "150 K": 0.714, "200 K": 0.866, "250 K": 0.973, "300 K": 1.05, "400 K": 1.15, "500 K": 1.21, "600 K": 1.25}}, "dielectric_response": {"method": "Perturbation theory in r²SCAN+rVV10 by our DFT code, on a shifted 2×2×2 mesh, with the ions' part from the harmonic modes at Γ. One soft mode can dominate that part in a cell.", "known_error": "These weren't themselves checked against measurements. In 356 oxide cells both constants were a median 2% above those of a method in VASP, whose static constant erred by about 25% against measured oxides. That one was 1.6 to 1.8 times too high for five of nine films with much La or Zr, and only 0.4 to 0.6 of the four highest measured constants, those of Nb₂O₅, SrTa₂O₆, LaLuO₃ and a bismuth borate.", "electronic_dielectric_constant": 2.47, "static_dielectric_constant": 6.13, "mean_born_charges_e": {"Al": 2.64, "Mg": 2.05, "O": -1.68, "Si": 3.08}}, "run_times": ["r²SCAN+rVV10 relaxation, perturbation theory with a field and Allen–Feldman sums in our DFT code (98 atoms): 536 s on 16 vCPUs (AMD EPYC)."]}